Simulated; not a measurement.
{"formula": "Zr5CoSb3", "space_group": "P6_3/mcm", "property": "relaxed structure and formation energy", "method": {"name": "r²SCAN", "program": "dft", "known_error": "On magnetic metals in our tests, it missed measured formation enthalpies by 0.08 eV per atom and volumes by 2% on average. Its competing phases and elements may have used one too. Put on one zero, their energies agreed within 0.13 meV per atom in nine of ten, but about one magnetic run in fifty ended in another state."}, "notes": ["A learned potential took the relaxation's first steps, and DFT finished it. No distortion of lower symmetry was looked for, except any that an order of spins or orbitals brings, so the crystal may be unstable against one.", "The values with spin–orbit coupling rest on a further run, with no atom moved and the spins started along c. All the others leave it out.", "The hull is built from a list of measured and predicted phases of these elements, in the same method. Most of those were relaxed by a learned potential and then loosely by DFT, which in a few left the potential's cell as it was.", "In our tests the cohesive energies of 22 transition metals missed by 0.4 eV per atom on average, and a compound carries its elements' errors in proportion.", "The states at the Fermi level are averaged over about 0.1 eV.", "A label such as Zr1 counts that element's sites, in the structure's order.", "The formation energy is relative to ω-Zr (lower in r²SCAN than its usual form), ferromagnetic fcc Co (lower in r²SCAN than its usual form) and rhombohedral Sb.", "Our list of phases has no other structure of this formula, so none was compared.", "r²SCAN puts the magnetic metals Cr, Fe and Co too low in energy beside many of their compounds, so one that has been made can seem unstable, most of all where that element is among its competing phases. In our tests, the formation energies of CoSb, Co₂P, Zr₂Co, HfCo₂, FeGe, FeSi and Cr₃Si lay about 0.1 to 0.2 eV per atom above measured ones, but those of Pt's alloys with Cr or Fe (CrPt₃, FePt, FePt₃ and Fe₃Pt) lay about as far below.", "r²SCAN can give a metal moments that are too large, or that the real one lacks, and can choose the wrong order."], "values": {"formation_energy_eV_per_atom": -0.735, "energy_above_hull_meV_per_atom": 17, "cohesive_energy_eV_per_atom": 5.27, "band_gap_eV": 0.0, "states_at_fermi_level_per_eV_per_atom": 0.53, "unenhanced_sommerfeld_coefficient_mJ_per_K2_per_mol_of_atoms": 1.26, "density_g_per_cm3": 7.85, "volume_Å3_per_atom": 20.7, "magnetic_order": "antiferromagnetic", "kind_of_order_is_decided_in_this_method": true, "net_moment_μB_per_formula_unit": 0.0, "formation_energy_with_spin_orbit_eV_per_atom": -0.734, "band_gap_with_spin_orbit_eV": 0.0, "states_at_fermi_level_with_spin_orbit_per_eV_per_atom": 0.53, "dimensions_of_bonding": 3, "is_polar": false, "nearest_neighbours_Å": {"Zr–Co": 2.62, "Zr–Zr": 2.89, "Zr–Sb": 2.96}, "neighbours": {"Zr1": "8 Zr (2 at 2.89 and 6 at 3.58 Å) and 6 Sb at 3.03 Å", "Zr2": "2 Co at 2.62 Å (67° apart), 5 Sb (2 at 2.96, 1 at 3.07 and 2 at 3.12 Å) and 8 Zr (4 at 3.58 and 4 at 3.62 Å)", "Co": "6 Zr at 2.62 Å and 2 Co at 2.89 Å", "Sb": "9 Zr at 2.96 to 3.12 Å and 2 Sb at 3.45 Å"}, "shortest_distances_of_other_pairs_Å": {"Co–Sb": 3.67}, "lowest_mixture_of_other_formulas": [{"formula": "Zr2Sb", "space_group": "I4/mmm", "share_of_atoms": 0.667, "formation_energy_eV_per_atom": -0.745, "structure_is_from": "the Materials Project"}, {"formula": "ZrCoSb", "space_group": "F-43m", "share_of_atoms": 0.333, "formation_energy_eV_per_atom": -0.765, "structure_is_from": "OQMD"}], "energy_above_that_mixture_meV_per_atom": 17}, "structure": {"cell": {"a": 8.632, "c": 5.774}, "sites": [["Zr", "4d", "1/3", "2/3", 0], ["Zr", "6g", 0.2537, 0, 0.25], ["Co", "2b", 0, 0, 0], ["Sb", "6g", 0.6097, 0, 0.25]], "relaxed_in": "r²SCAN", "before_relaxation": {"source": "a calculated one from the Materials Project", "space_group": "P6_3/mcm", "cell": {"a": 8.624, "c": 5.788}, "sites": [["Zr", "4d", "1/3", "2/3", 0], ["Zr", "6g", 0.2535, 0, 0.25], ["Co", "2b", 0, 0, 0], ["Sb", "6g", 0.6095, 0, 0.25]]}}, "notes_on_the_results": {"notes": ["The relaxed crystal is itself among the listed phases, one from the Materials Project, and the Materials Project or the COD lists a sample in its space group."]}, "run_times": {"relaxation_and_ground_state": ["r²SCAN single point, 2 runs (18 atoms): 15 s (175 k-points, light settings) and 26 s (36 k-points, spin-polarised) on 4 vCPUs (AMD EPYC).", "r²SCAN single point, 11 runs (spin-polarised): from 11 s (18 atoms, 252 k-points, light settings) to 2.2 min (36 atoms, 144 k-points, light settings) on 16 vCPUs (AMD EPYC), summing to 7.2 min.", "r²SCAN relaxation, 3 runs (18 atoms, 175 k-points): from 18 s (6 steps) to 48 s (spin-polarised, 9 steps) on 16 vCPUs (AMD EPYC), summing to 94 s.", "r²SCAN single point with band energies (18 atoms, 324 k-points, bands at 95 k-points, spin-polarised): 54 s on 16 vCPUs (AMD EPYC).", "r²SCAN single point with density of states (18 atoms, 80 k-points, 640-point k-mesh for the density of states, spin-polarised): 26 s on 16 vCPUs (AMD EPYC).", "r²SCAN+SOC single point with density of states (18 atoms, 80 k-points, 640-point k-mesh for the density of states): 6.5 min on 16 vCPUs (AMD EPYC).", "Together these used 4.5 vCPU-hours."]}}